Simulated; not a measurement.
{"formula": "SnSe", "space_group": "R3m", "property": "effective masses", "method": {"name": "r²SCAN+rVV10 without spin–orbit coupling or phonons, as the bare bands' conductivity masses, averaged over each edge's carriers at 300 K", "program": "The DFT code and BoltzTraP2 26.3.1", "known_error": "In our tests on two lead chalcogenides, of whose gaps spin–orbit coupling takes much, masses without it were about four times the measured ones or more."}, "notes": ["A carrier's mass is the harmonic mean over directions.", "The distance to the next band is the least at one k-point, among the states within 0.1 eV of the edge.", "Coordinates of k are in the reciprocal axes of the conventional cell.", "The remaining notes are on the crystal's structure and ground state.", "With spin–orbit coupling a gap in r²SCAN+rVV10 is usually too narrow, so it needn't be nearer the real one than the gap without."], "caution": "Some of these results are doubtful; see the notes after them.", "values": {"electron_mass_mₑ": 0.095, "electron_masses_by_direction_mₑ": {"in the ab plane": 0.1, "along c": 0.085}, "electron_density_of_states_mass_mₑ": 0.79, "effective_density_of_conduction_states_at_300_K_per_cm3": 1.8e+19, "conduction_bottom_at": "near k = (0.47, 0.06, 0.5)", "distance_to_the_next_conduction_band_eV": 0.94, "hole_mass_mₑ": 0.12, "hole_masses_by_direction_mₑ": {"in the ab plane": 0.13, "along c": 0.11}, "hole_density_of_states_mass_mₑ": 0.79, "effective_density_of_valence_states_at_300_K_per_cm3": 1.8e+19, "valence_top_at": "near k = (0.48, 0.05, 0.44)", "distance_to_the_next_valence_band_eV": 2.4}, "measured": ["Measured on SnSe (orthorhombic, distorted NaCl, Pnma): hole mass 0.15 m_e.", "Measured on SnSe (orthorhombic, Pnma): hole mass 0.15 m_e (density-of-states).", "Measured on SnSe (orthorhombic Pnma layered): hole mass 0.16 m_e (single crystal, along c, 20 K, ARPES).", "Measured on SnSe (Pnma): hole mass 0.35 m_e (photoemission).", "Measured on SnSe (orthorhombic Pnma (low-temperature phase)): hole mass 0.13 m_e (single crystal, along c, 20 K, ARPES)."], "structure": {"cell": {"a": 4.224, "c": 10.494}, "sites": [["Sn", "3a", 0, 0, 0], ["Se", "3a", 0, 0, 0.4836]], "relaxed_in": "r²SCAN+rVV10", "starting_structure": "a calculated one from the Alexandria database"}, "ground_state": {"method": "r²SCAN+rVV10", "program": "dft", "energy_above_hull_meV_per_atom": 40, "magnetic_order": "none"}, "notes_on_the_results": {"notes": ["Spin–orbit coupling, which is left out, takes much of HSE06's gap, so the real masses may be far from these, and even several times lighter.", "The conduction band comes within 0.02 eV of its bottom at a point near k = (0.48, 0.05, 0.44) too.", "With spin–orbit coupling HSE06 leaves little or no gap, so the real crystal may be a semimetal without these band edges.", "The interpolation failed our checks on a uniform k-mesh of 1,024 points, so these masses are from one of 2,744, with any finer points near the band edges.", "A check of the slopes at some points suggests that the interpolation makes the holes about 9% too heavy.", "The remaining notes are on the crystal's structure and ground state.", "The crystal lies 40 meV per atom above another structure of this formula, one from the Materials Project in space group Pnma.", "In r²SCAN+rVV10, a gap as narrow as this crystal's is often half the real one, or less."]}, "run_times": {"this_property": ["r²SCAN+rVV10 single point with band energies, 12 runs (2 atoms, 432 k-points): from 5 s (bands at 228 k-points) to 11 s (bands at 754 k-points) on 4 vCPUs (AMD EPYC), summing to 97 s.", "BoltzTraP2, band interpolation and Boltzmann transport (2 atoms, 2 bands, 570 irreducible k-points): 8 s on 4 vCPUs (AMD EPYC).", "BoltzTraP2, band interpolation and Boltzmann transport (2 atoms, 2 bands, 1,739 irreducible k-points): 49 s on 32 vCPUs (AMD EPYC).", "Together these used 33 vCPU-minutes."]}}